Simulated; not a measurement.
{"formula": "TlIn5S7", "space_group": "P2_1/m", "property": "relaxed structure and formation energy", "method": {"name": "r²SCAN", "program": "our DFT code", "known_error": "On compounds other than oxides and halides in our tests, it missed measured formation enthalpies by 0.06 eV per atom and volumes by 1.6% on average. Its competing phases and elements may have used one too. Put on one zero, their energies agreed within 0.13 meV per atom in nine of ten, but about one magnetic run in fifty ended in another state."}, "notes": ["A learned potential took the relaxation's first steps, and DFT finished it. No distortion of lower symmetry was looked for, except any that an order of spins or orbitals brings, so the crystal may be unstable against one.", "The values with spin–orbit coupling rest on a further run, with no atom moved. All the others leave it out. In our tests on six compounds, our DFT code and VASP differed by 0.01 eV per atom on average in the coupling's effect on the formation energy.", "The hull is built from a list of measured and predicted phases of these elements, in the same method. Most of those were relaxed by a learned potential and then loosely by DFT, which in a few left the potential's cell as it was.", "Without spin–orbit coupling, which lowers free atoms of Tl, Pb, Bi and Po, the cohesive energy is too high.", "A label such as In1 counts that element's sites, in the structure's order.", "The formation energy is relative to hcp Tl, tetragonal In and orthorhombic S₈.", "Our list of phases has no other structure of this formula, so none was compared."], "caution": "Some of these results are doubtful; see the notes after them.", "values": {"formation_energy_eV_per_atom": -0.739, "energy_above_hull_meV_per_atom": 0, "cohesive_energy_eV_per_atom": 3.41, "band_gap_eV": 0.97, "gap_is_direct": true, "least_direct_gap_eV": 0.97, "density_g_per_cm3": 5.41, "volume_Å3_per_atom": 23.66, "magnetic_order": "none", "formation_energy_with_spin_orbit_eV_per_atom": -0.726, "band_gap_with_spin_orbit_eV": 0.95, "least_direct_gap_with_spin_orbit_eV": 0.95, "dimensions_of_bonding": 3, "is_polar": false, "nearest_neighbours_Å": {"In–S": 2.52, "Tl–S": 3.11}, "neighbours": {"Tl": "7 S at 3.11 to 3.52 Å [1 more S at 3.81 Å]", "In1, In3 and In5": "6 S at 2.52 to 2.82 Å [InS₆ octahedron, uneven bonds, angles 85 to 99°]", "In2": "5 S (1 at 2.54, 2 at 2.58 and 2 at 3.25 Å) and 1 In at 2.78 Å", "In4": "3 S (2 at 2.55 and 1 at 2.64 Å) and 1 In at 2.78 Å [InS₃, with angles of 96 and 100°]", "S1, S5 and S7": "3 In at 2.52 to 2.63 Å and 2 Tl at 3.11 to 3.31 Å", "S2": "5 In (1 at 2.54, 2 at 2.64 and 2 at 3.25 Å)", "S3": "3 In (1 at 2.53 and 2 at 2.58 Å)", "S4": "5 In (1 at 2.65, 2 at 2.77 and 2 at 2.82 Å)", "S6": "4 In (1 at 2.64, 1 at 2.65 and 2 at 2.69 Å) and 1 Tl at 3.52 Å"}, "shortest_distances_of_other_pairs_Å": {"Tl–In": 3.8, "Tl–Tl": 3.91}, "lowest_mixture_of_other_formulas": [{"formula": "TlIn5S6", "space_group": "P2_1/m", "share_of_atoms": 0.462, "formation_energy_eV_per_atom": -0.711, "structure_is_from": "the Materials Project"}, {"formula": "TlIn3S5", "space_group": "C2/m", "share_of_atoms": 0.346, "formation_energy_eV_per_atom": -0.745, "structure_is_from": "the Materials Project"}, {"formula": "In2S3", "space_group": "I4_1/amd", "share_of_atoms": 0.192, "formation_energy_eV_per_atom": -0.767, "structure_is_from": "the Materials Project"}], "energy_above_that_mixture_meV_per_atom": -6}, "measured": ["Measured at an unlisted temperature: a = 9.098 Å, b = 3.894 Å, c = 17.309 Å and β = 102.18° (Zeitschrift für Kristallographie 211, 51, 1996; COD 8104062). The relaxed volume is 2.6% larger. In the measured cell, the relaxed fractional coordinates put every atom within 0.06 Å of its measured place.", "Measured: volume 23.05 Å³/atom (diffraction)."], "structure": {"cell": {"a": 9.16, "b": 3.91, "c": 17.581, "beta": 102.28}, "sites": [["Tl", "2e", 0.0254, 0.25, 0.2244], ["In", "2e", 0.1719, 0.25, 0.0322], ["In", "2e", 0.433, 0.25, 0.3804], ["In", "2e", 0.4742, 0.25, 0.8984], ["In", "2e", 0.6806, 0.25, 0.3123], ["In", "2e", 0.8551, 0.25, 0.5454], ["S", "2e", 0.2642, 0.25, 0.7704], ["S", "2e", 0.335, 0.25, 0.5052], ["S", "2e", 0.386, 0.25, 0.1496], ["S", "2e", 0.6695, 0.25, 0.0332], ["S", "2e", 0.7444, 0.25, 0.6707], ["S", "2e", 0.9421, 0.25, 0.4108], ["S", "2e", 0.9639, 0.25, 0.9122]], "relaxed_in": "r²SCAN", "before_relaxation": {"source": "a measured one from the Crystallography Open Database", "space_group": "P2_1/m", "cell": {"a": 9.098, "b": 3.894, "c": 17.309, "beta": 102.18}, "sites": [["Tl", "2e", 0.0257, 0.25, 0.2257], ["In", "2e", 0.1713, 0.25, 0.0328], ["In", "2e", 0.4347, 0.25, 0.3806], ["In", "2e", 0.4772, 0.25, 0.8969], ["In", "2e", 0.6792, 0.25, 0.3113], ["In", "2e", 0.8553, 0.25, 0.5459], ["S", "2e", 0.2624, 0.25, 0.7716], ["S", "2e", 0.3357, 0.25, 0.5066], ["S", "2e", 0.3846, 0.25, 0.1528], ["S", "2e", 0.6696, 0.25, 0.033], ["S", "2e", 0.7428, 0.25, 0.6715], ["S", "2e", 0.9428, 0.25, 0.4098], ["S", "2e", 0.9644, 0.25, 0.9112]]}}, "notes_on_the_results": {"notes": ["The relaxed crystal is itself among the listed phases, one from the Materials Project, and the Materials Project or the COD lists a sample in its space group.", "No moments survive from a start with parallel spins.", "The band gap is direct, at the zone-boundary point k = (0, 0, 0.5). Here k is in the reciprocal axes of the conventional cell.", "Without spin–orbit coupling, a narrow gap in r²SCAN of a compound of Sb, Te, Hg or Tl can be too wide as well as too narrow."]}, "run_times": {"relaxation_and_ground_state": ["Our DFT code, r²SCAN single point (26 atoms, 16 k-points, spin-polarised): 19 s on 16 vCPUs (AMD EPYC).", "Our DFT code, r²SCAN single point (26 atoms, 24 k-points): 46 s on 4 vCPUs (Intel Xeon).", "Our DFT code, r²SCAN relaxation, 2 runs (26 atoms): 17 s (72 k-points, 2 steps) and 19 s (16 k-points, 8 steps) on 16 vCPUs (AMD EPYC).", "Our DFT code, r²SCAN single point with band energies, 2 runs (26 atoms, 48 k-points): 12 s (bands at 18 k-points) and 34 s (bands at 81 k-points) on 16 vCPUs (AMD EPYC).", "Our DFT code, r²SCAN+SOC single point with band energies (26 atoms, 24 k-points, bands at 13 k-points): 31 s on 16 vCPUs (AMD EPYC).", "Together these used 38 vCPU-minutes."]}}